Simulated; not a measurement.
{"fragment": "CH3C(CH2)C(CH2)CH2", "formula": "C6H9", "face": "Ru(10-15)", "about": "Part of a network of reactions for the thermal atomic layer deposition of Ru on itself. The slab was cut from the crystal at rev-vdW-DF2's lattice (a = 2.711, c = 4.276 Å), and is 7.2 Å thick, with its lowest 50% of atoms held. It has narrow (0001) terraces, between steps of both close-packed sorts. In rev-vdW-DF2's tests of this slab with Cl, CO and an adatom, a finer k-mesh than the energies' moved an energy of adsorption by up to 0.01 eV (0.6%), a wider cell (where the site was the same) by 0.01 eV (0.6%), and more held layers by 0.13 eV (7.0%), where the percentages are of those energies' mean size.", "method": "Plane-wave PAW DFT. rev-vdW-DF2 made the structures and vibrations, from starts that learned potentials proposed, and r²SCAN+rVV10, optB88-vdW and RPBE are single points on those structures. optB88-vdW is close kin to rev-vdW-DF2, so their agreement shows little, and RPBE has no dispersion, so it binds large fragments too weakly. A star marks what is adsorbed. Each fragment is alone in its cell on a clean face, where a film that grows is crowded and rough. Energies are electronic, with no zero-point energy unless they say so. The slab is Ru80, with its lowest 40 atoms held, in a cell of 1.35 nm² by 25 Å, with a dipole correction. Its k-mesh is 2×2 shifted for structures and 3×3 for energies, which are extrapolated from a Gaussian smearing of 0.2 eV. Each energy had a search for lower electronic states. rev-vdW-DF2's also tested for a magnet, and the other methods have spin only where it found one. Free molecules and solids were relaxed in rev-vdW-DF2 too, in cells and meshes of their own, and each method has one cutoff for them and the slab. Atoms count as bonded within 1.22 times the sum of their covalent radii plus 0.1 Å, and hollows of different stacking aren't told apart. Wavenumbers are with the slab held still, so by the reduced mass the stretch of a bond to one of its atoms is too low, by up to about half where that atom is much the lighter.", "search": "The learned potential PET-MAD relaxed 112 starts, which were made by docking it at random sites. It then tried 96 changes to the lowest. Another learned potential relaxed 144 more starts. DFT relaxed 5 of the proposed structures.", "known_errors": ["Against 9 binding energies of H, O and small molecules on Ru, Rh and Ir, derived from measurements, the mean absolute error was 0.33 eV (29% of the mean size) in rev-vdW-DF2, 0.49 (43%) in r²SCAN+rVV10, 0.33 (29%) in optB88-vdW and 0.29 (25%) in RPBE. In rev-vdW-DF2, all of them were too strong. RPBE's error is mostly that of NH₃ and two alkanes, which it binds too weakly or not at all. In rev-vdW-DF2, 7 differences between them of over 0.2 eV (0.61 on average) were 25% off, and 100% had the right sign. So rev-vdW-DF2 missed our pass mark (0.2 eV and 25%, with differences under 50% off and 85% right in sign). Trends between faces are barely tested. No measured case had a halogen, a precursor or a large ligand, or was on Mo or a compound.", "A random 75 early fragments were searched again, about three times as hard and from another seed. In rev-vdW-DF2 that found a state over 0.1 eV lower (3% of a mean formation energy) in 6 of them, by at most 0.8 eV. The larger ones among them had had about 50 to 65 starts on PET-MAD, where later ones have 112."], "first_starts_that_became_something_else_on_PET-MAD": {"CH3C(CH2)CCH2CH2*": 1}, "formation_energy_eV": {"reaction": "6 CH4(g) → CH3C(CH2)C(CH2)CH2* + 7.5 H2(g)", "rev-vdW-DF2": 3.07, "r²SCAN+rVV10": 3.38, "optB88-vdW": 3.16, "RPBE": 5.39, "range": "2.32 eV, 62% of their mean size (0.31 eV without RPBE)", "signs": "agree"}, "in_rev-vdW-DF2": {"bonded": "C to 1 Ru (×4); C to 2 Ru", "bonds_to_the_slab_Å": {"C1–Ru(s)": [2.15], "C4–Ru(s)": [2.26], "C5–Ru(s)": [2.23], "C8–Ru(s)": [2.18], "C9–Ru(s)": [2.34, 2.37]}, "own_bonds_Å": {"C1–C4": 1.46, "C4–C5": 1.46, "C4–C8": 1.45, "C8–C9": 1.46, "C8–C12": 1.5}, "bader_charge_e": -0.52, "bader_charges_e": {"C1": -0.18, "C4": -0.07, "C5": -0.2, "C8": -0.08, "C9": -0.23, "C12": 0.03}, "work_function_eV": {"clean": 4.87, "with_it": 4.38}, "d_band_centre_of_the_bonded_atoms_when_clean_eV": -1.32, "largest_move_of_a_slab_atom_Å": 0.08, "wavenumbers_cm-1": "68 97 119 184 197 297 313 316 391 414 436 467 479 600 612 688 695 726 860 878 908 947 980 984 994 1005 1166 1209 1290 1352 1355 1389 1403 1409 1422 1436 2820 2913 2932 2980 2992 3008 3010 3047 3059", "poses_and_their_eV_above_it_on_the_structures_mesh": [["C to 1 Ru (×4); C to 2 Ru", 0.0], ["C to 1 Ru (×5)", 0.04], ["C to 1 Ru (×4); C to 2 Ru", 0.13], ["C to 1 Ru (×3); C to 2 Ru", 0.15], ["C to 2 Ru (×2); C to 1 Ru (×2); C to 3 Ru", 0.54]], "structure_Å": "C1 0.00 0.00 2.01; H2 -0.92 -0.41 2.45; H3 0.90 -0.47 2.42; C4 0.07 1.45 1.90; C5 1.31 2.10 1.47; H6 2.18 1.41 1.38; H7 1.60 3.06 1.90; C8 -1.08 2.34 1.93; C9 -0.89 3.78 1.77; H10 -1.82 4.34 1.91; H11 -0.02 4.23 2.27; C12 -2.45 1.82 2.26; H13 -2.57 1.76 3.36; H14 -3.23 2.49 1.87; H15 -2.64 0.82 1.85; Ru(s) -0.03 -0.25 -0.12; Ru(s) -0.24 2.50 -0.08; Ru(s) -0.54 5.19 -0.10"}, "run_times": ["a search for a fragment's poses with the learned potential PET-MAD (95 atoms): 574 s on 16 vCPUs (AMD EPYC).", "relaxations with a learned potential, and not DFT (95 atoms): 14 s on one shared H100.", "rev-vdW-DF2 relaxation of a slab, 6 runs (80 to 95 atoms): 45 to 194 s each on 16 vCPUs (AMD EPYC, Intel Xeon).", "rev-vdW-DF2 single point on a slab, with a search for lower electronic states, 4 runs (80 to 95 atoms): 31 to 665 s each on 16 vCPUs (AMD EPYC, Intel Xeon).", "r²SCAN+rVV10 single point on a slab, with a search for lower electronic states, 2 runs (80 to 95 atoms): 170 to 212 s each on 16 vCPUs (AMD EPYC).", "optB88-vdW single point on a slab, with a search for lower electronic states, 2 runs (80 to 95 atoms): 45 to 65 s each on 16 vCPUs (AMD EPYC).", "RPBE single point on a slab, with a search for lower electronic states, 2 runs (80 to 95 atoms): 39 to 60 s each on 16 vCPUs (AMD EPYC).", "rev-vdW-DF2 force constants of an adsorbate by finite differences in the DFT code, 3 runs (95 atoms): 623 to 2,865 s each on 16 vCPUs (AMD EPYC, Intel Xeon)."]}